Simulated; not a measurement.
{"material": "β-Al₀.₇₅Ga₁.₂₅O₃/β-Al₀.₅Ga₁.₅O₃ on β-Al₀.₅Ga₁.₅O₃(010)", "family": "junctions of β-Ga₂O₃'s alloys", "design": {"substrate": "beta-Al0.5Ga1.5O3", "face": "010", "first": "beta-Al0.75Ga1.25O3", "second": "beta-Al0.5Ga1.5O3"}, "junction": "β-Al₀.₇₅Ga₁.₂₅O₃/β-Al₀.₅Ga₁.₅O₃ on β-Al₀.₅Ga₁.₅O₃(010)", "structure": "β-gallia", "substrate": "β-Al₀.₅Ga₁.₅O₃", "face": "(010)", "method": {"program": "dft", "version": "0.2.0 for most permittivities and relaxations of superlattices", "settings": "PAW at 520 eV. Each layer is relaxed in r²SCAN as a strained bulk crystal. Its band edges are those of a dielectric-dependent hybrid, which is PBE0 with its share of exact exchange set once to the inverse of the layer's electronic permittivity in r²SCAN. r²SCAN adds the shifts from a finer k-mesh and from spin–orbit coupling. The potentials at the atoms of an r²SCAN superlattice line up the two layers, whose middles are held while the interfaces relax, and the barriers are the mean of its two interfaces'."}, "check_against_measurements": {"summary": "The barrier for electrons was compared with 10 measured junctions of β-(Al,Ga)₂O₃ on β-Ga₂O₃ (Bhuiyan et al., 2020, 2021 and 2023; Wakabayashi et al., 2018), each a valence offset from photoemission plus measured gaps, with up to 52% Al, which was rounded to eighths. Its mean error was 0.07 eV in a value and 0.12 eV in a change between two junctions, but nine of the ten come from one laboratory and are uncertain by 0.15 to 0.2 eV, and four are on (100), which isn't offered here since its calculated value depends by up to 0.2 eV on where the alloy's cell is cut. The barrier for holes, on which the type of alignment rests, failed its check, and the face's effect, alloys with In or more Al, other substrates and the gaps are unchecked.", "properties": {"barrier for electrons": {"bar": "met", "least_change_taken_as_resolved": "0.2 eV"}}, "failed": {"barrier for holes": "an error in a change of 0.133 eV, against a bar of 0.06 and 0.125 for predicting no change"}}, "warnings": "An alloy is one small ordered cell, the interfaces are undoped, and the atoms don't vibrate. Whether a layer could be grown, or would relax its strain, separate or take another structure, is untested.", "definitions": "The barrier for electrons is the second layer's conduction edge less the first's, and that for holes is the first's valence edge less the second's. Of the four methods, the last is the result, and the only one that the check against measurements speaks of. The substrate only sets the lattice in the plane. Strain is positive under tension, against a lattice that in an alloy is interpolated linearly between calculated ones.", "barriers_from_the_first_layer_into_the_second_eV": {"r²SCAN": {"electrons": -0.267, "holes": 0.03}, "HSE06": {"electrons": -0.258, "holes": 0.019}, "dielectric-dependent hybrid": {"electrons": -0.292, "holes": -0.037}, "that hybrid with spin–orbit coupling": {"electrons": -0.292, "holes": -0.037}}, "calculated_alignment": "between straddling and staggered, as one barrier is under 0.1 eV", "layers": [{"material": "β-Al₀.₇₅Ga₁.₂₅O₃", "is_an_ordered_model_of_an_alloy": true, "strains_along_the_cell_vectors_in_the_plane_percent": [0.4, 0.46], "principal_strains_in_the_plane_percent": [0.4, 0.48], "strain_along_the_growth_percent": -0.81, "mean_bonds_A": {"Al–O": 1.935, "Ga–O": 1.988, "Ga–O in tetrahedra": 1.844}, "electronic_permittivity_r2scan": 3.45, "share_of_exact_exchange": 0.29, "orbitals_of_the_edges_r2scan": {"valence": {"O 2p": 0.985, "Ga 4p": 0.005}, "conduction": {"O 2s": 0.307, "O 2p": 0.053, "Al 3s": 0.129, "Ga 4s": 0.496, "Ga 4p": 0.014}}, "gap_eV": {"r²SCAN": 3.63, "HSE06": 4.765, "dielectric-dependent hybrid": 5.911, "that hybrid with spin–orbit coupling": 5.912}, "structure_before_relaxing_A": {"symbols": ["O", "O", "O", "O", "O", "O", "O", "O", "O", "O", "O", "O", "Al", "Al", "Al", "Ga", "Ga", "Ga", "Ga", "Ga"], "cell": [[5.761, 0.0, 0.0], [-2.910677, 11.787965, 0.0], [0.0, 0.0, 2.983157]], "positions": [[0.153448, 1.945014, 0.0], [2.739896, 2.039318, 0.0], [0.036881, 5.846831, 0.0], [2.813442, 5.941134, 0.0], [0.110427, 9.748647, 0.0], [2.696875, 9.842951, 0.0], [4.26878, 0.047152, 1.491578], [1.565766, 3.854665, 1.491578], [4.152213, 3.948968, 1.491578], [-1.30189, 7.838997, 1.491578], [1.284557, 7.933301, 1.491578], [-1.418457, 11.740813, 1.491578], [2.962416, 4.007908, 0.0], [-0.112093, 7.780057, 0.0], [1.343246, 1.886074, 1.491578], [1.507077, 9.901891, 1.491578], [4.318034, 1.060917, 0.0], [-1.467711, 10.727048, 0.0], [-0.012373, 4.833066, 1.491578], [2.862695, 6.954899, 1.491578]]}, "structure_after_relaxing_A": {"symbols": ["O", "O", "O", "O", "O", "O", "O", "O", "O", "O", "O", "O", "Al", "Al", "Al", "Ga", "Ga", "Ga", "Ga", "Ga"], "cell": [[5.761, 0.0, 0.0], [-2.910677, 11.787965, 0.0], [0.0, 0.0, 2.966787]], "positions": [[0.211414, 1.956619, 0.0], [2.725374, 2.087708, 0.0], [0.024258, 5.882266, 0.0], [2.809977, 5.862163, 0.0], [0.081496, 9.694385, 0.0], [2.717696, 9.838119, 0.0], [4.272974, 0.055207, 1.483393], [1.576793, 3.831536, 1.483393], [4.103525, 3.952014, 1.483393], [-1.267443, 7.784532, 1.483393], [1.251488, 7.899414, 1.483393], [-1.410403, 11.830887, 1.483393], [2.930592, 4.011517, 0.0], [-0.104936, 7.744989, 0.0], [1.377729, 1.909043, 1.483393], [1.487856, 9.906498, 1.483393], [4.336124, 1.129476, 0.0], [-1.456069, 10.754822, 0.0], [-0.029177, 4.808006, 1.483393], [2.863963, 6.94045, 1.483393]]}}, {"material": "β-Al₀.₅Ga₁.₅O₃", "is_an_ordered_model_of_an_alloy": true, "strains_along_the_cell_vectors_in_the_plane_percent": [0.0, 0.0], "principal_strains_in_the_plane_percent": [-0.0, 0.0], "strain_along_the_growth_percent": -0.35, "mean_bonds_A": {"Al–O": 1.939, "Ga–O": 1.987, "Ga–O in tetrahedra": 1.842}, "electronic_permittivity_r2scan": 3.55, "share_of_exact_exchange": 0.282, "orbitals_of_the_edges_r2scan": {"valence": {"O 2p": 0.984, "Ga 3d": 0.011}, "conduction": {"O 2s": 0.308, "O 2p": 0.046, "Al 3s": 0.074, "Ga 4s": 0.559, "Ga 4p": 0.012}}, "gap_eV": {"r²SCAN": 3.394, "HSE06": 4.526, "dielectric-dependent hybrid": 5.583, "that hybrid with spin–orbit coupling": 5.583}, "structure_before_relaxing_A": {"symbols": ["O", "O", "O", "O", "O", "O", "O", "O", "O", "O", "O", "O", "Al", "Al", "Ga", "Ga", "Ga", "Ga", "Ga", "Ga"], "cell": [[5.761, 0.0, 0.0], [-2.910677, 11.787965, 0.0], [0.0, 0.0, 3.007]], "positions": [[0.153448, 1.945014, 0.0], [2.739896, 2.039318, 0.0], [0.036881, 5.846831, 0.0], [2.813442, 5.941134, 0.0], [0.110427, 9.748647, 0.0], [2.696875, 9.842951, 0.0], [4.26878, 0.047152, 1.5035], [1.565766, 3.854665, 1.5035], [4.152213, 3.948968, 1.5035], [-1.30189, 7.838997, 1.5035], [1.284557, 7.933301, 1.5035], [-1.418457, 11.740813, 1.5035], [2.962416, 4.007908, 0.0], [-0.112093, 7.780057, 0.0], [1.343246, 1.886074, 1.5035], [1.507077, 9.901891, 1.5035], [4.318034, 1.060917, 0.0], [-1.467711, 10.727048, 0.0], [-0.012373, 4.833066, 1.5035], [2.862695, 6.954899, 1.5035]]}, "structure_after_relaxing_A": {"symbols": ["O", "O", "O", "O", "O", "O", "O", "O", "O", "O", "O", "O", "Al", "Al", "Ga", "Ga", "Ga", "Ga", "Ga", "Ga"], "cell": [[5.761, 0.0, 0.0], [-2.910677, 11.787965, 0.0], [0.0, 0.0, 2.996331]], "positions": [[0.148571, 1.977294, -0.0], [2.762828, 2.112978, -0.0], [0.02595, 5.896006, -0.0], [2.824373, 5.89196, 0.0], [0.087495, 9.674987, 0.0], [2.701752, 9.810671, 0.0], [4.266325, 0.030011, 1.498166], [1.598847, 3.895765, 1.498166], [4.111105, 3.992489, 1.498166], [-1.260782, 7.795476, 1.498166], [1.251476, 7.8922, 1.498166], [-1.416002, 11.757954, 1.498166], [2.954173, 4.044732, -0.0], [-0.10385, 7.743233, 0.0], [1.365793, 1.907407, 1.498166], [1.48453, 9.880558, 1.498166], [4.314434, 1.085655, -0.0], [-1.464111, 10.702311, 0.0], [-0.021219, 4.838561, 1.498166], [2.871541, 6.949404, 1.498166]]}}], "superlattice": {"thicknesses_A": {"β-Al₀.₅Ga₁.₅O₃": 10.5, "β-Al₀.₇₅Ga₁.₂₅O₃": 10.4}, "atoms_held": [2, 5, 9, 12, 16, 19, 22, 25, 29, 32, 36, 39, 44, 47, 50, 53, 58, 61, 64, 67, 71, 74, 78, 81, 85, 88, 93, 96, 100, 103, 107, 110, 113, 116, 121, 124, 127, 130, 135, 138], "structure_before_relaxing_A": {"symbols": ["O", "O", "O", "O", "O", "O", "O", "O", "O", "O", "O", "O", "O", "O", "O", "O", "O", "O", "O", "O", "O", "O", "O", "O", "O", "O", "O", "O", "O", "O", "O", "O", "O", "O", "O", "O", "O", "O", "O", "O", "O", "O", "Al", "Al", "Al", "Al", "Al", "Al", "Al", "Ga", "Ga", "Ga", "Ga", "Ga", "Ga", "Ga", "Ga", "Ga", "Ga", "Ga", "Ga", "Ga", "Ga", "Ga", "Ga", "Ga", "Ga", "Ga", "Ga", "Ga", "O", "O", "O", "O", "O", "O", "O", "O", "O", "O", "O", "O", "O", "O", "O", "O", "O", "O", "O", "O", "O", "O", "O", "O", "O", "O", "O", "O", "O", "O", "O", "O", "O", "O", "O", "O", "O", "O", "O", "O", "O", "O", "Al", "Al", "Al", "Al", "Al", "Al", "Al", "Al", "Al", "Al", "Al", "Ga", "Ga", "Ga", "Ga", "Ga", "Ga", "Ga", "Ga", "Ga", "Ga", "Ga", "Ga", "Ga", "Ga", "Ga", "Ga", "Ga"], "cell": [[5.761, 0.0, 0.0], [-2.910677, 11.787965, 0.0], [0.0, 0.0, 20.870913]], "positions": [[0.148571, 1.977294, -0.0], [0.148571, 1.977294, 2.996331], [0.148571, 1.977294, 5.992662], [0.148571, 1.977294, 8.988993], [2.762828, 2.112978, 2.996331], [2.762828, 2.112978, 5.992662], [2.762828, 2.112978, 8.988993], [0.02595, 5.896006, -0.0], [0.02595, 5.896006, 2.996331], [0.02595, 5.896006, 5.992662], [0.02595, 5.896006, 8.988993], [2.824373, 5.89196, 2.996331], [2.824373, 5.89196, 5.992662], [2.824373, 5.89196, 8.988993], [0.087495, 9.674987, -0.0], [0.087495, 9.674987, 2.996331], [0.087495, 9.674987, 5.992662], [0.087495, 9.674987, 8.988993], [2.701752, 9.810671, 2.996331], [2.701752, 9.810671, 5.992662], [2.701752, 9.810671, 8.988993], [4.266325, 0.030011, 1.498166], [4.266325, 0.030011, 4.494497], [4.266325, 0.030011, 7.490828], [1.598847, 3.895765, 1.498166], [1.598847, 3.895765, 4.494497], [1.598847, 3.895765, 7.490828], [1.598847, 3.895765, 10.487159], [4.111105, 3.992489, 1.498166], [4.111105, 3.992489, 4.494497], [4.111105, 3.992489, 7.490828], [-1.260782, 7.795476, 1.498166], [-1.260782, 7.795476, 4.494497], [-1.260782, 7.795476, 7.490828], [-1.260782, 7.795476, 10.487159], [1.251476, 7.8922, 1.498166], [1.251476, 7.8922, 4.494497], [1.251476, 7.8922, 7.490828], [-1.416002, 11.757954, 1.498166], [-1.416002, 11.757954, 4.494497], [-1.416002, 11.757954, 7.490828], [-1.416002, 11.757954, 10.487159], [2.954173, 4.044732, -0.0], [2.954173, 4.044732, 2.996331], [2.954173, 4.044732, 5.992662], [2.954173, 4.044732, 8.988993], [-0.10385, 7.743233, 2.996331], [-0.10385, 7.743233, 5.992662], [-0.10385, 7.743233, 8.988993], [1.365793, 1.907407, 1.498166], [1.365793, 1.907407, 4.494497], [1.365793, 1.907407, 7.490828], [1.48453, 9.880558, 1.498166], [1.48453, 9.880558, 4.494497], [1.48453, 9.880558, 7.490828], [1.48453, 9.880558, 10.487159], [4.314434, 1.085655, -0.0], [4.314434, 1.085655, 2.996331], [4.314434, 1.085655, 5.992662], [4.314434, 1.085655, 8.988993], [-1.464111, 10.702311, 2.996331], [-1.464111, 10.702311, 5.992662], [-1.464111, 10.702311, 8.988993], [-0.021219, 4.838561, 1.498166], [-0.021219, 4.838561, 4.494497], [-0.021219, 4.838561, 7.490828], [2.871541, 6.949404, 1.498166], [2.871541, 6.949404, 4.494497], [2.871541, 6.949404, 7.490828], [2.871541, 6.949404, 10.487159], [0.211414, 1.956619, 11.970552], [0.211414, 1.956619, 14.937339], [0.211414, 1.956619, 17.904126], [2.725374, 2.087708, 11.970552], [2.725374, 2.087708, 14.937339], [2.725374, 2.087708, 17.904126], [2.725374, 2.087708, 0.0], [0.024258, 5.882266, 11.970552], [0.024258, 5.882266, 14.937339], [0.024258, 5.882266, 17.904126], [2.809977, 5.862163, 11.970552], [2.809977, 5.862163, 14.937339], [2.809977, 5.862163, 17.904126], [2.809977, 5.862163, 0.0], [0.081496, 9.694385, 11.970552], [0.081496, 9.694385, 14.937339], [0.081496, 9.694385, 17.904126], [2.717696, 9.838119, 11.970552], [2.717696, 9.838119, 14.937339], [2.717696, 9.838119, 17.904126], [2.717696, 9.838119, 0.0], [4.272974, 0.055207, 10.487158], [4.272974, 0.055207, 13.453945], [4.272974, 0.055207, 16.420732], [4.272974, 0.055207, 19.387519], [1.576793, 3.831536, 13.453945], [1.576793, 3.831536, 16.420732], [1.576793, 3.831536, 19.387519], [4.103525, 3.952014, 10.487158], [4.103525, 3.952014, 13.453945], [4.103525, 3.952014, 16.420732], [4.103525, 3.952014, 19.387519], [-1.267443, 7.784532, 13.453945], [-1.267443, 7.784532, 16.420732], [-1.267443, 7.784532, 19.387519], [1.251488, 7.899414, 10.487158], [1.251488, 7.899414, 13.453945], [1.251488, 7.899414, 16.420732], [1.251488, 7.899414, 19.387519], [1.500274, 0.042922, 13.453945], [1.500274, 0.042922, 16.420732], [1.500274, 0.042922, 19.387519], [2.930592, 4.011517, 11.970552], [2.930592, 4.011517, 14.937339], [2.930592, 4.011517, 17.904126], [-0.104936, 7.744989, 11.970552], [-0.104936, 7.744989, 14.937339], [-0.104936, 7.744989, 17.904126], [-0.104936, 7.744989, 0.0], [1.377729, 1.909043, 10.487158], [1.377729, 1.909043, 13.453945], [1.377729, 1.909043, 16.420732], [1.377729, 1.909043, 19.387519], [1.487856, 9.906498, 13.453945], [1.487856, 9.906498, 16.420732], [1.487856, 9.906498, 19.387519], [4.336124, 1.129476, 11.970552], [4.336124, 1.129476, 14.937339], [4.336124, 1.129476, 17.904126], [-1.456069, 10.754822, 11.970552], [-1.456069, 10.754822, 14.937339], [-1.456069, 10.754822, 17.904126], [-1.456069, 10.754822, 0.0], [-0.029177, 4.808006, 10.487158], [-0.029177, 4.808006, 13.453945], [-0.029177, 4.808006, 16.420732], [-0.029177, 4.808006, 19.387519], [2.863963, 6.94045, 13.453945], [2.863963, 6.94045, 16.420732], [2.863963, 6.94045, 19.387519]]}, "structure_after_relaxing_A": {"symbols": ["O", "O", "O", "O", "O", "O", "O", "O", "O", "O", "O", "O", "O", "O", "O", "O", "O", "O", "O", "O", "O", "O", "O", "O", "O", "O", "O", "O", "O", "O", "O", "O", "O", "O", "O", "O", "O", "O", "O", "O", "O", "O", "Al", "Al", "Al", "Al", "Al", "Al", "Al", "Ga", "Ga", "Ga", "Ga", "Ga", "Ga", "Ga", "Ga", "Ga", "Ga", "Ga", "Ga", "Ga", "Ga", "Ga", "Ga", "Ga", "Ga", "Ga", "Ga", "Ga", "O", "O", "O", "O", "O", "O", "O", "O", "O", "O", "O", "O", "O", "O", "O", "O", "O", "O", "O", "O", "O", "O", "O", "O", "O", "O", "O", "O", "O", "O", "O", "O", "O", "O", "O", "O", "O", "O", "O", "O", "O", "O", "Al", "Al", "Al", "Al", "Al", "Al", "Al", "Al", "Al", "Al", "Al", "Ga", "Ga", "Ga", "Ga", "Ga", "Ga", "Ga", "Ga", "Ga", "Ga", "Ga", "Ga", "Ga", "Ga", "Ga", "Ga", "Ga"], "cell": [[5.761, 0.0, 0.0], [-2.910677, 11.787965, 0.0], [0.0, 0.0, 20.870913]], "positions": [[0.180378, 1.963955, -0.055416], [0.14795, 1.981476, 2.991567], [0.148571, 1.977294, 5.992662], [0.183719, 1.963677, 9.048571], [2.760011, 2.112413, 2.995847], [2.762828, 2.112978, 5.992662], [2.747583, 2.101798, 9.03139], [0.026047, 5.889694, 0.00813], [0.026893, 5.8952, 2.997312], [0.02595, 5.896006, 5.992662], [0.028004, 5.890053, 8.986267], [2.824032, 5.886824, 2.998384], [2.824373, 5.89196, 5.992662], [2.815873, 5.878651, 8.984282], [0.08354, 9.684752, 0.007451], [0.0873, 9.67702, 2.996817], [0.087495, 9.674987, 5.992662], [0.085092, 9.685602, 8.986389], [2.700068, 9.813076, 2.99715], [2.701752, 9.810671, 5.992662], [2.709843, 9.826877, 8.987003], [4.272513, 0.044874, 1.495132], [4.266325, 0.030011, 4.494497], [4.274557, 0.044131, 7.498434], [1.595507, 3.887197, 1.497801], [1.598847, 3.895765, 4.494497], [1.596117, 3.887636, 7.493331], [1.579731, 3.839684, 10.482408], [4.110947, 3.974264, 1.499137], [4.111105, 3.992489, 4.494497], [4.111303, 3.978445, 7.492961], [-1.262643, 7.790563, 1.504065], [-1.260782, 7.795476, 4.494497], [-1.260749, 7.789845, 7.489299], [-1.263615, 7.788203, 10.473629], [1.251951, 7.896163, 1.499456], [1.251476, 7.8922, 4.494497], [1.252464, 7.896439, 7.493688], [-1.41498, 11.764861, 1.507884], [-1.416002, 11.757954, 4.494497], [-1.413053, 11.7645, 7.484435], [-1.408547, 11.822543, 10.472079], [2.943834, 4.02806, 0.007874], [2.952387, 4.03771, 2.998368], [2.954173, 4.044732, 5.992662], [2.944942, 4.028696, 8.987456], [-0.103504, 7.744802, 2.997731], [-0.10385, 7.743233, 5.992662], [-0.103515, 7.745492, 8.984142], [1.356412, 1.905887, 1.482479], [1.365793, 1.907407, 4.494497], [1.358103, 1.905832, 7.50555], [1.485534, 9.891966, 1.498256], [1.48453, 9.880558, 4.494497], [1.48714, 9.889893, 7.49361], [1.488403, 9.894968, 10.480398], [4.324926, 1.107439, -0.001349], [4.313129, 1.090375, 2.998885], [4.314434, 1.085655, 5.992662], [4.327182, 1.106701, 8.996286], [-1.465038, 10.702598, 2.998043], [-1.464111, 10.702311, 5.992662], [-1.459129, 10.729894, 8.996302], [-0.025528, 4.832983, 1.503987], [-0.021219, 4.838561, 4.494497], [-0.024348, 4.83549, 7.488155], [2.868375, 6.946113, 1.502314], [2.871541, 6.949404, 4.494497], [2.86939, 6.947618, 7.492122], [2.867996, 6.943611, 10.476668], [0.215411, 1.948478, 11.97308], [0.211414, 1.956619, 14.937339], [0.212435, 1.95158, 17.897868], [2.730717, 2.08848, 11.965872], [2.725374, 2.087708, 14.937339], [2.727538, 2.087984, 17.90337], [2.743811, 2.099397, -0.037895], [0.02742, 5.885146, 11.963622], [0.024258, 5.882266, 14.937339], [0.024462, 5.883686, 17.904603], [2.80941, 5.869737, 11.964004], [2.809977, 5.862163, 14.937339], [2.809009, 5.867813, 17.90635], [2.816228, 5.876621, 0.011024], [0.081457, 9.691723, 11.96529], [0.081496, 9.694385, 14.937339], [0.080912, 9.691759, 17.904747], [2.718778, 9.837641, 11.965377], [2.717696, 9.838119, 14.937339], [2.718776, 9.835586, 17.904719], [2.709834, 9.826483, 0.007197], [4.270484, 0.040563, 10.484162], [4.273638, 0.054314, 13.452887], [4.272974, 0.055207, 16.420732], [4.268285, 0.040235, 19.383404], [1.577098, 3.831532, 13.449808], [1.576793, 3.831536, 16.420732], [1.578467, 3.83902, 19.385591], [4.103744, 3.976368, 10.478835], [4.102855, 3.957293, 13.449887], [4.103525, 3.952014, 16.420732], [4.103265, 3.971811, 19.388521], [-1.265491, 7.782556, 13.450578], [-1.267443, 7.784532, 16.420732], [-1.265144, 7.787554, 19.393691], [1.253098, 7.898505, 10.47831], [1.252626, 7.900942, 13.45233], [1.251488, 7.899414, 16.420732], [1.251874, 7.897366, 19.389597], [1.503465, 0.041386, 13.450852], [1.500274, 0.042922, 16.420732], [1.499957, 0.036473, 19.395349], [2.933026, 4.019349, 11.96283], [2.930592, 4.011517, 14.937339], [2.931191, 4.018562, 17.906171], [-0.10454, 7.744881, 11.964355], [-0.104936, 7.744989, 14.937339], [-0.105321, 7.743666, 17.905232], [-0.104071, 7.744802, 0.009721], [1.384875, 1.910427, 10.497365], [1.379195, 1.909563, 13.456266], [1.377729, 1.909043, 16.420732], [1.38364, 1.912128, 19.371513], [1.489334, 9.904157, 13.45135], [1.487856, 9.906498, 16.420732], [1.487376, 9.895291, 19.38795], [4.339201, 1.122182, 11.965182], [4.336124, 1.129476, 14.937339], [4.337365, 1.125387, 17.906072], [-1.454757, 10.754631, 11.965309], [-1.456069, 10.754822, 14.937339], [-1.455631, 10.75378, 17.905005], [-1.459815, 10.73066, -0.00241], [-0.02327, 4.816831, 10.473584], [-0.028143, 4.8121, 13.44918], [-0.029177, 4.808006, 16.420732], [-0.024607, 4.814998, 19.393548], [2.864514, 6.940863, 13.452189], [2.863963, 6.94045, 16.420732], [2.866781, 6.943674, 19.391761]]}}, "run_times": ["r²SCAN relaxation of a strained layer in the DFT code, 2 runs (20 atoms): 24 to 26 s each on 16 vCPUs (AMD EPYC, Intel Xeon).", "r²SCAN bands and permittivity of a strained layer in the DFT code, 2 runs (20 atoms): 60 to 130 s each on 16 vCPUs (AMD EPYC, Intel Xeon).", "r²SCAN, HSE06, dielectric-dependent hybrid and spin–orbit levels of a strained layer in the DFT code, 2 runs (20 atoms): 65 to 115 s each on 16 vCPUs (AMD EPYC, Intel Xeon).", "r²SCAN relaxation of the superlattice (140 atoms): 83 s on 16 vCPUs (AMD EPYC)."]}